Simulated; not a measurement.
{"formula": "CaBiSbO6", "space_group": "P-31c", "property": "refractive index and optical absorption", "method": {"name": "r²SCAN by independent particles, moved to HSE06's gap, without excitons, local fields, phonons or spin–orbit coupling", "program": "dft", "known_error": "In our tests on 54 crystals with direct gaps over 1.2 eV, it missed the refractive index measured below the gap by 3% on average, while Abbe numbers were about a quarter too high, and absorption near the edge was often only half the measured."}, "notes": ["If p, d or f levels of Bi and Sb form a band edge, spin–orbit coupling mixes them, which can brighten a weak or forbidden transition, though not one that parity forbids, and can shrink the spread between polarisations.", "The onsets share the error of HSE06's gap. In our tests on 31 oxides and halides of Zn, Cd, Ga, In, Ge, Sn or Sb, HSE06's gap was nearly always narrower than the measured one, by 0.55 eV on average.", "The remaining notes are on the crystal's structure and ground state.", "The gap in r²SCAN is typically 20 to 30% too narrow, by our tests."], "structure": {"cell": {"a": 5.399, "c": 10.014}, "sites": [["Ca", "2b", 0, 0, 0], ["Bi", "2c", "1/3", "2/3", 0.25], ["Sb", "2d", "2/3", "1/3", 0.25], ["O", "12i", 0.0154, 0.3719, 0.6386]], "relaxed_in": "r²SCAN", "starting_structure": "a calculated one from the Alexandria database"}, "values": {"refractive_index_at_long_wavelengths": 1.94, "electronic_permittivity": 3.75, "refractive_index_at_589_nm": 1.99, "refractive_index_at_589_nm_by_polarisation": {"across c": 2.02, "along c": 1.92}, "birefringence_at_long_wavelengths": 0.101, "birefringence_at_589_nm": 0.107, "abbe_number": 23, "onset_of_direct_absorption_at_1_per_μm_eV": 3.63, "onset_above_band_gap_eV": 0.36, "onset_of_direct_absorption_at_10_per_μm_eV": 4.31, "direct_absorption_at_589_nm_per_μm": 0, "efficiency_of_an_ideal_solar_cell_0.5_μm_thick_by_direct_absorption_percent": 0.7}, "ground_state": {"method": "r²SCAN", "program": "dft", "energy_above_hull_meV_per_atom": 40, "magnetic_order": "none"}, "notes_on_the_results": {"notes": ["Every transition is moved up by 1.08 eV, which makes the least direct gap 3.42 eV, as in HSE06. The band gap in HSE06 is 3.27 eV, and without phonons nothing is absorbed between the two.", "The transition across r²SCAN's least direct gap, at Γ, is forbidden or nearly so: its Kane energy 2|p|²/m is under 0.01 eV. The first transition at that point whose mean Kane energy is 1 eV or more lies 0.31 eV higher.", "Some polarisation reaches 1 per μm at 3.60 eV, and at 3.70 eV all of them do, a spread of 0.10 eV. By axis, it is first reached at 3.70 eV across c and 3.60 eV along c.", "Up to 10 eV, the mean ε₂, smoothed, has peaks of 2.5 at 4.7 eV, 1.3 at 6.4 eV, 4.3 at 7.7 eV and 5.4 at 9.8 eV."]}, "run_times": {"this_property": ["HSE06 single point with band energies (18 atoms, 48 k-points, bands at 3 k-points): 29 s on 16 vCPUs (AMD EPYC).", "r²SCAN single point with independent-particle optics, 2 runs (18 atoms, 75 k-points): 16 s (1 k-point for the optics, 36 empty bands) and 4.6 min (65 empty bands) on 4 vCPUs (AMD EPYC).", "Together these used 27 vCPU-minutes."]}}